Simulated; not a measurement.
{"formula": "GaS", "space_group": "C2/m", "property": "phonon spectrum", "method": {"name": "harmonic phonons by finite displacements in r²SCAN+rVV10", "program": "The DFT code for the forces and phonopy 4.13 for the interpolation, with our own scripts for the force constants and sums", "known_error": "In our tests of r²SCAN on insulators without moments, the highest optical frequency at Γ, without any longitudinal shift, was typically 1.3% from the measured one (91 crystals) and the entropy at 298 K 1.2% (62), with nine in ten within about 6 and 4%, but one soft polar mode was 30% too low."}, "notes": ["The force constants are from frozen waves at 6 distinct wavevectors, on a superlattice that is at least 7 Å across.", "The LO–TO splitting is from Born charges and ε∞ found by perturbation theory with r²SCAN.", "The sums over the modes are given whether or not the crystal survives to each temperature, and leave out anharmonicity and thermal expansion.", "An instability between the calculated wavevectors could be missed, as could a weak one to a uniform strain.", "The Debye temperature is that of a Debye spectrum with the same mean frequency, and can lie far from the usual one, which rests on the sound waves.", "The dispersion's lines are in the reciprocal axes of the conventional cell, and run from Γ up to the wave that doubles the primitive cell. A point with * is interpolated, which is least sure for the lowest branches, and can make a real mode imaginary. At ζ = 0 the longitudinal modes have their shift for that direction. On a superlattice under 10 Å across, a low mode with * can be off by half or more, as one was in our test of HfVGe.", "Wavevectors q are in the reciprocal axes of the conventional cell.", "The remaining notes are on the crystal's structure and ground state.", "The gap in r²SCAN+rVV10 is typically 20 to 30% too narrow, by our tests."], "caution": "Some of these results are doubtful; see the notes after them.", "structure": {"cell": {"a": 16.001, "b": 3.58, "c": 9.395, "beta": 103.98}, "sites": [["Ga", "4i", 0.0686, 0, 0.0905], ["Ga", "4i", 0.2503, 0, 0.7007], ["Ga", "4i", 0.3631, 0, 0.5715], ["S", "4i", 0.0473, 0, 0.3321], ["S", "4i", 0.3448, 0, 0.3185], ["S", "4i", 0.3417, 0, 0.936]], "relaxed_in": "r²SCAN+rVV10", "starting_structure": "a calculated one from the Alexandria database"}, "values": {"has_imaginary_modes": false, "highest_frequency_cm-1": 378, "optical_frequencies_at_gamma_cm-1": [66, 71, 76, 85, 85, 88, 109, 112, 120, 126, 143, 159, 213, 219, 232, 270, 271, 275, 277, 280, 287, 288, 292, 292, 293, 310, 314, 321, 335, 340, 356, 360, 376], "frequencies_at_zone_boundary_cm-1": {"q = (0, 0, 1/2)": [18, 31, 40, 55, 68, 72, 89, 97, 98, 103, 105, 112, 122, 154, 155, 211, 214, 240, 273, 275, 277, 282, 287, 288, 288, 292, 292, 297, 309, 318, 326, 346, 347, 355, 363, 377], "q = (1, 0, 1/2)": [23, 35, 41, 72, 77, 79, 84, 86, 88, 109, 111, 116, 128, 147, 153, 206, 212, 231, 270, 272, 275, 280, 283, 286, 288, 293, 297, 297, 313, 320, 322, 326, 342, 358, 364, 378], "q = (1, 0, 0)": [26, 39, 43, 59, 73, 74, 86, 92, 101, 103, 104, 111, 122, 152, 155, 208, 212, 239, 270, 272, 279, 283, 284, 284, 286, 293, 297, 297, 314, 319, 326, 336, 346, 352, 364, 376], "q = (1/2, 1/2, 0)": [80, 84, 85, 86, 101, 106, 110, 118, 126, 131, 133, 141, 162, 171, 172, 229, 231, 249, 267, 279, 282, 285, 290, 290, 293, 298, 300, 310, 317, 329, 329, 336, 346, 346, 364, 364], "q = (1/2, 1/2, 1/2)": [85, 85, 86, 88, 99, 105, 109, 121, 126, 130, 133, 143, 164, 169, 170, 228, 229, 247, 272, 277, 284, 286, 287, 291, 292, 299, 303, 309, 317, 324, 330, 339, 343, 348, 364, 364]}, "dispersion_cm-1": {"(ζ, 0, 0)": {"ζ = 0": [0, 0, 0, 66, 71, 76, 85, 85, 88, 109, 112, 120, 126, 145, 159, 213, 221, 232, 270, 275, 277, 279, 281, 287, 288, 292, 293, 293, 310, 321, 335, 338, 342, 360, 361, 376], "ζ = 1/2*": [20, 27, 38, 53, 67, 75, 87, 93, 94, 107, 111, 112, 123, 149, 157, 210, 216, 237, 270, 273, 279, 280, 285, 286, 288, 292, 292, 295, 313, 319, 332, 337, 345, 355, 364, 376], "ζ = 1": [26, 39, 43, 59, 73, 74, 86, 92, 101, 103, 104, 111, 122, 152, 155, 208, 212, 239, 270, 272, 279, 283, 284, 284, 286, 293, 297, 297, 314, 319, 326, 336, 346, 352, 364, 376]}, "(0, ζ, 0)": {"ζ = 0": [0, 0, 0, 66, 71, 76, 85, 85, 88, 109, 112, 120, 126, 143, 159, 213, 219, 232, 270, 271, 275, 280, 281, 288, 292, 293, 293, 310, 314, 321, 335, 340, 353, 356, 360, 376], "ζ = 1/2*": [82, 84, 86, 89, 90, 109, 114, 115, 126, 128, 134, 141, 162, 171, 171, 230, 230, 249, 267, 279, 284, 285, 288, 290, 293, 295, 304, 308, 318, 327, 330, 339, 342, 348, 364, 364], "ζ = 1": [26, 39, 43, 59, 73, 74, 86, 92, 101, 103, 104, 111, 122, 152, 155, 208, 212, 239, 270, 272, 279, 283, 284, 284, 286, 293, 297, 297, 314, 319, 326, 336, 346, 352, 364, 376]}, "(0, 0, ζ)": {"ζ = 0": [0, 0, 0, 66, 71, 76, 85, 85, 88, 109, 112, 120, 126, 145, 159, 213, 222, 232, 270, 275, 277, 278, 287, 288, 290, 292, 293, 293, 312, 321, 335, 336, 347, 360, 361, 376], "ζ = 1/4*": [15, 19, 41, 50, 65, 73, 88, 93, 93, 107, 112, 115, 123, 150, 157, 212, 217, 237, 272, 275, 277, 280, 287, 288, 290, 292, 292, 295, 312, 317, 331, 342, 347, 358, 362, 376], "ζ = 1/2": [18, 31, 40, 55, 68, 72, 89, 97, 98, 103, 105, 112, 122, 154, 155, 211, 214, 240, 273, 275, 277, 282, 287, 288, 288, 292, 292, 297, 309, 318, 326, 346, 347, 355, 363, 377]}}, "density_of_states": {"bin_width_cm-1": 20, "percent_of_modes": [0, 1, 2, 6, 8, 8, 7, 6, 3, 0, 3, 4, 1, 7, 14, 11, 7, 7, 4]}, "mean_frequency_cm-1": 219, "mean_frequency_by_element_cm-1": {"Ga": 177, "S": 261}, "debye_temperature_of_the_mean_frequency_K": 420, "widest_gap_cm-1": 34, "branch_groups": [{"branches": 15, "range_cm-1": [0, 172], "kinetic_energy_percent": {"Ga": 76, "S": 24}}, {"branches": 3, "range_cm-1": [206, 249], "kinetic_energy_percent": {"Ga": 52, "S": 48}}, {"branches": 18, "range_cm-1": [263, 378], "kinetic_energy_percent": {"S": 72, "Ga": 28}}], "zero_point_energy_meV_per_atom": 40.8, "vibrational_free_energy_meV_per_atom": {"50 K": 40, "100 K": 37, "200 K": 22, "298 K": -3, "600 K": -121, "1000 K": -337}, "vibrational_entropy_J_per_K_mol_atoms": {"50 K": 2.9, "100 K": 8.9, "200 K": 20.2, "298 K": 28.7, "600 K": 45.2, "1000 K": 57.7}, "isochoric_heat_capacity_J_per_K_mol_atoms": {"50 K": 5.5, "100 K": 12.3, "200 K": 19.9, "298 K": 22.4, "600 K": 24.3, "1000 K": 24.7}, "isochoric_specific_heat_at_298_K_J_per_g_K": 0.44, "mean_on_site_force_constant_N_per_m": {"Ga": 169, "S": 143}, "rms_displacement_along_one_axis_at_298_K_Å": {"Ga": 0.106, "S": 0.105}, "rms_displacement_along_one_axis_at_0_K_Å": {"Ga": 0.045, "S": 0.051}, "rms_displacement_by_axis_at_298_K_Å": {"Ga": {"a": 0.114, "b": 0.098, "c": 0.111}, "S": {"a": 0.114, "b": 0.094, "c": 0.108}}}, "measured": ["Measured on GaS (hexagonal, P63/mmc): Debye temperature 215 K.", "Measured on GaS (P63/mmc): heat capacity 10.998 cal/(mol K), or 23.008 J/(K·mol of atoms) (298 K).", "Measured on GaS (P63/mmc): heat capacity 46 J/(mol K), or 23 J/(K·mol of atoms) (298.15 K).", "Measured on GaS (P63/mmc): heat capacity 10.998 cal/(mol K) (298 K).", "Measured on GaS (β, P63/mmc): highest zone-centre phonon 357.6 cm⁻¹ (298 K, A1g mode, Raman).", "Measured on GaS (hexagonal layered, P63/mmc): highest zone-centre phonon 360 cm⁻¹ (300 K, Raman spectroscopy).", "Measured on GaS (P63/mmc): standard entropy 13.8 cal/(mol K) (298 K).", "Measured on GaS (P63/mmc): standard entropy 28.9 J/(K·mol of atoms) (298 K).", "Measured on GaS (P63/mmc): standard entropy 57.74 J/(mol K), or 28.87 J/(K·mol of atoms) (298 K)."], "ground_state": {"method": "r²SCAN+rVV10", "program": "dft", "energy_above_hull_meV_per_atom": 36, "magnetic_order": "none"}, "notes_on_the_results": {"notes": ["The optical frequencies at Γ are without the shift of the longitudinal modes, which takes none above the highest.", "The zone's boundary is listed only where a wave doubles the cell. The softest mode there has 63% of its kinetic energy on Ga and 37% on S.", "The displacements are rough, since they rest on long waves that slide layers, chains or molecules past one another.", "The remaining notes are on the crystal's structure and ground state.", "The crystal lies 36 meV per atom above another structure of this formula, a measured one (COD 9008966) in space group P6_3/mmc."]}, "run_times": {"this_property": ["r²SCAN+rVV10 single point, 97 runs: from 9 s (12 atoms, 112 k-points) to 30 s (24 atoms, 56 k-points) on 16 vCPUs (AMD EPYC), summing to 30 min.", "r²SCAN DFPT permittivity and Born charges with their ground state (12 atoms, 60 k-points, further k-points of its own for the field's response): 36 s on 16 vCPUs (AMD EPYC).", "phonopy, phonon spectrum and thermal properties from given force constants (12 atoms): 3 s on 4 vCPUs (AMD EPYC).", "phonopy, phonon density of states from given force constants (12 atoms): 2 s on 4 vCPUs (AMD EPYC).", "phonopy, phonon dispersion from given force constants (12 atoms): 2 s on 4 vCPUs (AMD EPYC).", "Together these used 8.0 vCPU-hours."]}}